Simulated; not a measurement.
{"formula": "Mg2Ir5AlB2", "space_group": "P4/mbm", "property": "Bader charges", "method": {"name": "r²SCAN, with Bader's analysis of the density", "program": "our DFT code", "known_error": "In our tests on over 100 crystals, our DFT code's and VASP's mean charges of an element differed by 0.01 e in the median, and by about 0.3 e at most, in perchlorates, where our DFT code's match a calculation with all the electrons."}, "notes": ["Sites are numbered by element in the order of the structure's list, and are given only where an element's atoms differ by 0.05 e or more.", "A Bader charge is not an oxidation state: in a salt it's usually smaller, and in an alloy it also counts how the atoms share the space.", "Our own script averages the atoms' charges, and gives any maximum of the density on a bond between two like atoms of a non-metal or metalloid to those atoms.", "Electrons between the atoms, as in an electride, count as an atom's unless the density has a maximum there.", "The values leave out spin–orbit coupling."], "values": {"mean_charges_e": {"Mg": 1.66, "Ir": -1.16, "Al": 2.19, "B": 0.15}, "charges_of_unlike_sites_e": {"Ir1": -0.8, "Ir2": -1.26}, "mean_basin_volumes_Å3": {"Mg": 5.0, "Ir": 20.3, "Al": 4.4, "B": 6.3}}, "structure": {"cell": {"a": 9.387, "c": 2.919}, "sites": [["Mg", "4g", 0.1766, 0.6766, 0], ["Ir", "2c", 0, 0.5, 0.5], ["Ir", "8j", 0.0712, 0.2141, 0.5], ["Al", "2a", 0, 0, 0], ["B", "4g", 0.3741, 0.8741, 0]], "relaxed_in": "r²SCAN", "starting_structure": "a calculated one from the Materials Project"}, "ground_state": {"method": "r²SCAN", "program": "our DFT code", "energy_above_hull_meV_per_atom": 0, "magnetic_order": "none"}, "run_times": {"this_property": ["Our DFT code, r²SCAN single point with Bader charges (20 atoms, 352 k-points): 30 s on 16 vCPUs (AMD EPYC)."]}}